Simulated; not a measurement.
{"formula": "C8H6F3NO", "space_group": "P-1", "property": "electric field gradients and quadrupole couplings", "method": {"name": "r²SCAN+rVV10", "program": "dft", "known_error": "In our tests on 74 crystals, 83 quadrupole couplings of various elements lay typically 10% from the measured ones, and within 25% four times in five, though small ones can be far off."}, "notes": ["The gradients are for atoms at rest. Vzz is the tensor's principal value of largest size. A coupling is the size of eQVzz/h, for the isotope's tabulated quadrupole moment Q (Stone, IAEA, INDC(NDS)-0833, 2021). A site's number counts its element's sites in the structure's order.", "Our tests had no ²H, and no ¹⁴N in a molecule. Where water or a CH₃, NH₃ or NH₄ group turns, a measured coupling is an average, and can be far smaller.", "The remaining notes are on the crystal's structure and ground state.", "In a crystal of molecules, the gap in r²SCAN+rVV10 was typically 35 to 45% narrower than by G₀W₀ in our tests."], "caution": "Some of these results are doubtful; see the notes after them.", "structure": {"cell": {"a": 4.924, "b": 7.002, "c": 11.015, "alpha": 101.98, "beta": 99.07, "gamma": 99.03}, "sites": [["C", "2i", 0.0214, 0.2887, 0.1054], ["C", "2i", 0.0528, 0.1303, 0.1753], ["C", "2i", 0.0864, 0.8363, 0.3086], ["C", "2i", 0.0997, 0.6888, 0.3891], ["C", "2i", 0.156, 0.1756, 0.7789], ["C", "2i", 0.172, 0.0284, 0.8452], ["C", "2i", 0.2962, 0.1402, 0.2629], ["C", "2i", 0.3128, -0.0066, 0.3291], ["H", "2i", 0.236, 0.5077, 0.0424], ["H", "2i", 0.3321, 0.2974, 0.7938], ["H", "2i", 0.3606, 0.0362, 0.9131], ["H", "2i", 0.4427, 0.3613, 0.1093], ["H", "2i", 0.4711, 0.2644, 0.2822], ["H", "2i", 0.5019, 0.0012, 0.3965], ["O", "2i", 0.2164, 0.6886, 0.9402], ["N", "2i", 0.2553, 0.4053, 0.096], ["F", "2i", 0.0534, 0.7652, 0.5058], ["F", "2i", 0.0935, 0.4795, 0.6597], ["F", "2i", 0.3527, 0.6367, 0.407]], "relaxed_in": "r²SCAN+rVV10", "starting_structure": "a measured one from the Crystallography Open Database"}, "values": {"sites": {"C1": {"Vzz_1e21_V_per_m2": 3.77, "asymmetry": 0.33}, "C2": {"Vzz_1e21_V_per_m2": 2.46, "asymmetry": 0.5}, "C3": {"Vzz_1e21_V_per_m2": -2.04, "asymmetry": 0.89}, "C4": {"Vzz_1e21_V_per_m2": -4.12, "asymmetry": 0.03}, "C5": {"Vzz_1e21_V_per_m2": 3.02, "asymmetry": 0.15}, "C6": {"Vzz_1e21_V_per_m2": 3.33, "asymmetry": 0.07}, "C7": {"Vzz_1e21_V_per_m2": 3.14, "asymmetry": 0.08}, "C8": {"Vzz_1e21_V_per_m2": 2.94, "asymmetry": 0.12}, "H1": {"Vzz_1e21_V_per_m2": 2.91, "asymmetry": 0.19, "isotope": "2H", "quadrupole_coupling_size_MHz": 0.201, "highest_NQR_line_MHz": 0.16}, "H2": {"Vzz_1e21_V_per_m2": 2.87, "asymmetry": 0.06, "isotope": "2H", "quadrupole_coupling_size_MHz": 0.198, "highest_NQR_line_MHz": 0.152}, "H3": {"Vzz_1e21_V_per_m2": 2.84, "asymmetry": 0.04, "isotope": "2H", "quadrupole_coupling_size_MHz": 0.197, "highest_NQR_line_MHz": 0.149}, "H4": {"Vzz_1e21_V_per_m2": 3.25, "asymmetry": 0.17, "isotope": "2H", "quadrupole_coupling_size_MHz": 0.224, "highest_NQR_line_MHz": 0.178}, "H5": {"Vzz_1e21_V_per_m2": 2.85, "asymmetry": 0.07, "isotope": "2H", "quadrupole_coupling_size_MHz": 0.197, "highest_NQR_line_MHz": 0.151}, "H6": {"Vzz_1e21_V_per_m2": 2.88, "asymmetry": 0.06, "isotope": "2H", "quadrupole_coupling_size_MHz": 0.199, "highest_NQR_line_MHz": 0.152}, "O": {"Vzz_1e21_V_per_m2": -13.5, "asymmetry": 0.52, "isotope": "17O", "quadrupole_coupling_size_MHz": 8.37, "highest_NQR_line_MHz": 2.4}, "N": {"Vzz_1e21_V_per_m2": -5.87, "asymmetry": 0.34, "Vzz_axis": "at 84° to the line to its nearest atom, an H", "isotope": "14N", "quadrupole_coupling_size_MHz": 2.9, "highest_NQR_line_MHz": 2.43}, "F1": {"Vzz_1e21_V_per_m2": 27.2, "asymmetry": 0.07}, "F2": {"Vzz_1e21_V_per_m2": 27.3, "asymmetry": 0.06}, "F3": {"Vzz_1e21_V_per_m2": 27.3, "asymmetry": 0.06}}}, "ground_state": {"method": "r²SCAN+rVV10", "program": "dft", "energy_above_hull_meV_per_atom": 241, "magnetic_order": "none"}, "notes_on_the_results": {"notes": ["By Löwdin's projections, N's p orbital along the axis of Vzz holds 1.62 electrons, and the two across it 1.30 each on average. These counts move charge from anions to cations, so they compare only between sites with like neighbours, and to about 0.03 electron. In our tests such counts followed large changes of a gradient, but not always those of about 10%.", "Where the asymmetry is near 1, Vzz's sign and axis say little.", "The remaining notes are on the crystal's structure and ground state.", "Its volume ends 8% smaller than in the measured structure from which it began. The calculation leaves out thermal and zero-point expansion."]}, "run_times": {"this_property": ["r²SCAN+rVV10 single point with electric field gradients (38 atoms, 120 k-points): 16 s on 16 vCPUs (AMD EPYC).", "r²SCAN+rVV10 single point (38 atoms, 120 k-points): 26 s on 16 vCPUs (AMD EPYC).", "Together these used 11 vCPU-minutes."]}}